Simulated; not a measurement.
{"formula": "KTaCl6", "space_group": "C2/c", "property": "spin–orbit splittings at the band edges", "method": {"name": "r²SCAN with spin–orbit coupling", "program": "dft", "known_error": "In our tests on 11 semiconductors with no atom heavier than tellurium, r²SCAN's split-off energies were typically 5% under the measured ones (in Carrier and Wei, arXiv:cond-mat/0403409), while its gaps are usually too narrow, and its spin splittings have had only one test against measurement (Sakano et al., arXiv:1205.3005)."}, "notes": ["The bands, and so the gap, were made self-consistent with spin–orbit coupling, with no atom moved.", "The crystal has an inversion, which with time reversal keeps every level twofold, so no band's spins are split.", "Coordinates of k are in the reciprocal axes of the conventional cell.", "The remaining notes are on the crystal's structure and ground state.", "The gap of a halide in r²SCAN+rVV10 is typically 25 to 35% too narrow, by our tests."], "structure": {"cell": {"a": 11.735, "b": 6.111, "c": 11.823, "beta": 101.77}, "sites": [["K", "4e", 0, 0.09, 0.25], ["Ta", "4c", 0.25, 0.25, 0], ["Cl", "8f", 0.0767, 0.4033, 0.8933], ["Cl", "8f", 0.1453, 0.0649, 0.5319], ["Cl", "8f", 0.2132, 0.4077, 0.1709]], "relaxed_in": "r²SCAN+rVV10", "starting_structure": "a calculated one from the Materials Project"}, "values": {"r²SCAN_gap_without_the_coupling_eV": 3.04, "r²SCAN_gap_with_the_coupling_eV": 2.97, "valence_top_at": "near k = (0.17, 0.19, −0.42)", "conduction_bottom_at": "zone-boundary point k = (0.5, 0.5, −0.5)", "valence_spin_splitting_meV": 0, "valence_spin_splitting_coefficient_α_eV_Å": 0, "conduction_spin_splitting_meV": 0, "conduction_spin_splitting_coefficient_α_eV_Å": 0}, "ground_state": {"method": "r²SCAN+rVV10", "program": "dft", "energy_above_hull_meV_per_atom": 0, "magnetic_order": "none"}, "notes_on_the_results": {"notes": ["Without the coupling, neither edge is a threefold level that lies clear of the other bands, so no split-off energy is given."]}, "run_times": {"this_property": ["r²SCAN single point, 2 runs (16 atoms): 12 s (24 k-points) and 23 s (98 k-points) on 4 vCPUs.", "r²SCAN single point with band energies, 3 runs (16 atoms, 24 k-points): from 23 s (bands at 30 k-points) to 1.9 min (bands at 80 k-points) on 4 vCPUs, summing to 2.8 min.", "r²SCAN+SOC single point with band energies (16 atoms, 24 k-points, with a search for the band edges over many further k-points): 24 s on 16 vCPUs (Intel Xeon).", "Together these used 20 vCPU-minutes."]}}